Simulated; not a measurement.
{"material": "amorphous SiO₂/largely crystalline HfO₂ with an oxide layer of 50% Ho and 50% W", "family": "dipole layers between amorphous silica and largely crystalline hafnia", "design": {"dopant": "W", "codopant": "Ho", "share": 50}, "added_cations_1e14_per_cm2": {"Ho": 3.63, "W": 3.63}, "method": "Learned potentials made this structure. NEP89 quenched the two films, and PET-MAD relaxed them, and then, with every mass set to 25 u, melted the middle of the stack at 5000 K, held it at 3200 K for 4.5 ps, cooled it to 1400 K in 9 ps and then to 100 K, and relaxed it. r²SCAN in our DFT code at 500 eV (PAW, Γ point, dipole correction) then relaxed it for up to 12 steps, towards 0.12 eV/Å. Atoms tagged 0 stayed where the potentials put them, and those tagged 2 moved as one body. The undoped stacks' and crystalline oxides' values were calculated beforehand in our DFT code, with the same PAW files. A threshold shift is the vacuum step of a blank, which is the same stack with a layer of HfO₂, less this stack's. The learned potential is poor for open 4f shells, so it melted Y in place of Ho, and only the DFT relaxation tells the two apart. There Ho is trivalent, with its 4f electrons held in the core, so their levels are left out of the gap.", "check_against_measurements": "This method missed its check: for six elements, differences between mean shifts were 0.32 V off, where 0.25 was allowed and predicting no change gives 0.44. That supports a large change's direction, and not its size. The other quantities are unchecked. No measured shift was compared for Ho. No measured shift was compared for W.", "limits": "There is no silicon channel, gate metal or fixed charge, and the layer was put at the interface by hand. The potentials have no explicit long-range electrostatics. PET-MAD's energies favour large dipoles more than r²SCAN's do, so it probably exaggerates differences between layers. The slab's free faces can set its gap. The melt's height is fixed by an assumed volume for each oxide, which the added thickness mostly repeats.", "note": "This is one small glass. Its step scatters from glass to glass by 0.6 to 1.2 V, depending on the layer, so only the mean of many is a prediction. A state's shares are as our DFT code divides it among the atoms, and another division would give other shares.", "caution": "Some of these results are doubtful; see the notes after them.", "zero_of_the_shifts": "The blank only adds HfO₂ to HfO₂, which should shift nothing, yet its vacuum step lies 0.26 ± 0.05 V from that of the stack with no layer, for an unknown cause. So the zero of these shifts is unsure by about that much, and those from the blank were mostly more negative than the measured ones. This layer's mean shift is negative from the blank and positive from the stack with no layer, so the calculation doesn't show which way it moves a threshold.", "threshold_shift_of_all_cells_V": {"mean": -0.226, "standard_error": 0.082, "cells": 126, "mean_from_the_stack_with_no_layer": 0.037}, "r2SCAN": {"vacuum_step_hafnia_less_silica_eV": -1.815, "slab_gap_eV": 3.409, "highest_filled_state_shares": {"O": 0.96, "Si": 0.03, "Hf": 0.0, "W": 0.0, "Ho": 0.01}, "lowest_empty_state_shares": {"O": 0.38, "Si": 0.0, "Hf": 0.03, "W": 0.54, "Ho": 0.04}, "threshold_shift_V": 0.67, "largest_force_left_eV_per_angstrom": 0.081, "dopants": {"Ho": {"effective_coordination_number": 5.55, "oxygen_bond_angstrom": 2.245, "share_of_its_oxygens_on_Si": 0.26, "share_of_its_oxygens_on_Hf": 0.39}, "W": {"effective_coordination_number": 4.36, "oxygen_bond_angstrom": 1.818, "share_of_its_oxygens_on_Si": 0.21, "share_of_its_oxygens_on_Hf": 0.32}}, "Si_O_Si_bridges": 44, "oxygens_on_one_Si": 8, "O_O_bonds": 0}, "structure_from_the_learned_potentials": {"cell_angstrom": [10.5, 10.5, 30.0], "elements": "O O O O O O O O O Si O O Si Si O Si Si Si O O O O O O O Si O O O O O Si O O O O O O O O O O Si Si Si O Si O O O Si O O O Si Si O O Si Si Si O Si O Si Si O O Si O Si Si O Hf O O Hf Hf Hf O O Hf Hf O O O O Hf O O O O Hf Hf Hf Hf Hf O O O O Hf Hf O O O Hf O Hf O O O Hf Hf O O Hf O O Hf O Hf O O O Hf Hf O O O O O O Hf O O O O O O O O O O O W O Ho O O O O O O O O O W Ho O O O W O O Ho Ho O O W", "tags": "01101110110101000101001000100111001000011100110111111101000100000100111121112212122111121122111111222112222212221121222222121221111122122212111111111111111111111111111111", "positions_angstrom": [[2.528, 2.356, 7.792], [4.386, 8.56, 12.878], [9.174, 0.812, 10.277], [9.384, 2.866, 5.519], [9.519, 0.735, 15.216], [10.05, 9.657, 13.543], [3.234, 0.08, 11.516], [5.701, 1.542, 8.178], [4.124, 1.965, 10.117], [2.016, 8.732, 9.505], [9.777, 0.232, 5.789], [0.357, 4.753, 12.079], [1.121, 2.605, 8.566], [8.267, 1.829, 11.209], [4.651, 5.591, 5.25], [5.046, 5.304, 8.404], [5.757, 1.38, 6.565], [9.58, 9.774, 9.868], [10.267, 6.33, 7.605], [8.739, 3.377, 11.36], [6.161, 8.542, 7.907], [0.676, 4.146, 8.41], [5.184, 9.034, 10.364], [8.3, 8.687, 6.238], [2.06, 7.514, 8.39], [2.782, 2.344, 6.174], [2.758, 10.157, 9.052], [6.246, 7.569, 5.464], [6.214, 5.723, 7.372], [8.753, 8.775, 10.863], [0.601, 9.261, 10.081], [9.428, 4.872, 11.392], [2.756, 3.814, 5.486], [6.211, 10.37, 6.09], [6.76, 1.935, 10.572], [10.495, 1.789, 7.725], [9.468, 9.701, 8.244], [2.093, 6.323, 6.08], [4.251, 1.66, 5.952], [2.796, 8.116, 10.79], [1.53, 1.884, 10.002], [7.029, 7.158, 10.078], [6.706, 8.83, 6.41], [8.045, 3.649, 6.106], [3.924, 9.089, 11.421], [4.866, 4.741, 16.416], [3.29, 5.213, 6.068], [6.932, 7.902, 12.649], [8.387, 1.145, 12.696], [4.725, 6.663, 9.217], [9.738, 0.815, 13.55], [5.547, 4.011, 9.278], [6.288, 9.841, 14.163], [8.61, 6.161, 12.004], [1.117, 7.121, 7.119], [6.209, 0.483, 15.271], [1.428, 1.684, 5.525], [7.371, 4.934, 5.278], [9.78, 4.975, 8.371], [2.891, 0.922, 10.131], [6.162, 5.963, 5.767], [6.855, 2.518, 6.129], [9.676, 9.382, 6.673], [8.59, 4.231, 7.546], [10.389, 1.69, 6.093], [5.785, 7.894, 9.356], [3.717, 4.89, 7.598], [0.492, 8.458, 6.428], [5.804, 8.392, 13.672], [9.367, 5.343, 9.84], [5.572, 2.392, 9.547], [7.891, 7.495, 11.408], [3.502, 9.13, 24.75], [5.242, 6.389, 20.497], [1.738, 0.367, 15.547], [8.789, 4.313, 14.582], [1.753, 2.729, 24.32], [1.753, 7.978, 24.318], [0.105, 4.464, 19.479], [7.004, 6.689, 24.687], [3.498, 7.049, 16.609], [3.502, 5.314, 23.22], [5.253, 7.977, 24.319], [0.054, 2.679, 20.394], [0.43, 1.761, 13.137], [6.729, 2.812, 17.437], [7.077, 0.247, 21.103], [0.006, 0.065, 23.219], [8.665, 8.251, 18.861], [1.498, 8.276, 18.754], [0.0, 3.88, 24.744], [5.251, 9.445, 22.93], [1.824, 1.288, 20.596], [4.961, 2.673, 20.74], [5.285, 9.617, 20.414], [10.332, 9.428, 19.27], [7.072, 4.451, 18.716], [5.184, 1.214, 19.475], [0.004, 6.69, 24.686], [3.504, 1.44, 24.692], [1.753, 4.194, 22.928], [6.861, 1.016, 18.311], [1.674, 7.096, 17.181], [8.755, 9.448, 22.926], [1.755, 1.467, 22.738], [8.756, 6.719, 22.732], [8.753, 2.727, 24.313], [0.004, 9.132, 24.744], [8.796, 1.543, 20.697], [7.0, 3.878, 24.74], [5.249, 1.466, 22.732], [7.004, 1.438, 24.683], [8.438, 7.078, 20.582], [1.859, 6.95, 20.556], [5.253, 6.716, 22.735], [1.211, 0.547, 18.86], [5.251, 2.728, 24.314], [8.752, 4.197, 22.925], [8.758, 1.469, 22.73], [0.002, 5.313, 23.218], [1.755, 6.716, 22.735], [7.003, 0.062, 23.218], [10.445, 0.151, 21.068], [3.503, 3.881, 24.746], [8.602, 8.16, 15.588], [7.002, 5.314, 23.218], [3.503, 0.063, 23.224], [3.053, 2.816, 20.544], [6.307, 6.417, 18.645], [2.589, 2.33, 17.126], [3.399, 5.655, 21.129], [3.457, 0.102, 21.118], [1.756, 9.442, 22.926], [8.754, 7.98, 24.315], [7.406, 2.792, 20.008], [3.502, 6.689, 24.69], [0.003, 1.439, 24.69], [5.25, 4.195, 22.924], [3.948, 8.001, 20.269], [7.003, 9.13, 24.743], [10.18, 9.757, 17.138], [7.058, 5.53, 21.144], [0.46, 3.321, 15.575], [0.341, 5.477, 21.132], [1.581, 5.717, 18.821], [4.269, 5.888, 15.209], [8.821, 0.656, 18.876], [7.038, 8.079, 17.366], [5.359, 5.188, 13.939], [6.395, 1.914, 14.652], [6.619, 8.043, 20.812], [2.677, 5.371, 14.601], [4.668, 0.463, 15.975], [5.998, 9.546, 18.572], [3.221, 2.502, 14.327], [7.126, 0.041, 16.536], [8.865, 5.409, 19.352], [3.124, 1.43, 15.722], [1.362, 3.62, 13.529], [10.415, 7.949, 20.716], [0.949, 8.146, 15.52], [0.075, 5.951, 16.47], [9.629, 4.487, 16.156], [7.912, 5.032, 16.834], [9.78, 3.419, 17.768], [6.632, 3.88, 15.228], [0.261, 1.455, 17.07], [5.26, 4.328, 19.704], [5.51, 7.515, 15.033], [9.997, 9.2, 15.377]]}, "structure_after_r2SCAN": {"cell_angstrom": [10.5, 10.5, 30.0], "elements": "O O O O O O O O O Si O O Si Si O Si Si Si O O O O O O O Si O O O O O Si O O O O O O O O O O Si Si Si O Si O O O Si O O O Si Si O O Si Si Si O Si O Si Si O O Si O Si Si O Hf O O Hf Hf Hf O O Hf Hf O O O O Hf O O O O Hf Hf Hf Hf Hf O O O O Hf Hf O O O Hf O Hf O O O Hf Hf O O Hf O O Hf O Hf O O O Hf Hf O O O O O O Hf O O O O O O O O O O O W O Ho O O O O O O O O O W Ho O O O W O O Ho Ho O O W", "tags": "01101110110101000101001000100111001000011100110111111101000100000100111121112212122111121122111111222112222212221121222222121221111122122212111111111111111111111111111111", "positions_angstrom": [[2.528, 2.356, 7.792], [4.389, 8.603, 12.87], [9.165, 0.852, 10.254], [9.384, 2.866, 5.519], [9.464, 1.148, 15.087], [10.04, 10.04, 13.436], [3.196, 0.09, 11.518], [5.701, 1.542, 8.178], [4.111, 1.955, 10.106], [1.998, 8.729, 9.507], [9.777, 0.232, 5.789], [0.347, 4.968, 11.956], [1.121, 2.605, 8.566], [8.264, 1.941, 11.106], [4.651, 5.591, 5.25], [5.046, 5.304, 8.404], [5.757, 1.38, 6.565], [9.578, 9.809, 9.861], [10.267, 6.33, 7.605], [8.783, 3.476, 11.174], [6.161, 8.542, 7.907], [0.676, 4.146, 8.41], [5.137, 9.063, 10.34], [8.3, 8.687, 6.238], [2.06, 7.514, 8.39], [2.782, 2.344, 6.174], [2.746, 10.15, 9.051], [6.246, 7.569, 5.464], [6.214, 5.723, 7.372], [8.742, 8.825, 10.852], [0.593, 9.277, 10.085], [9.399, 4.991, 11.314], [2.756, 3.814, 5.486], [6.211, 10.37, 6.09], [6.75, 1.999, 10.531], [10.495, 1.789, 7.725], [9.468, 9.701, 8.244], [2.093, 6.323, 6.08], [4.251, 1.66, 5.952], [2.768, 8.119, 10.805], [1.518, 1.88, 9.995], [6.985, 7.212, 10.108], [6.706, 8.83, 6.41], [8.045, 3.649, 6.106], [3.893, 9.107, 11.411], [4.83, 5.097, 16.363], [3.29, 5.213, 6.068], [6.97, 8.032, 12.678], [8.344, 1.407, 12.64], [4.714, 6.667, 9.211], [9.732, 1.191, 13.445], [5.522, 4.021, 9.285], [6.26, 10.136, 13.921], [8.543, 6.214, 11.99], [1.117, 7.121, 7.119], [6.098, 0.784, 15.024], [1.428, 1.684, 5.525], [7.371, 4.934, 5.278], [9.78, 4.975, 8.371], [2.872, 0.92, 10.124], [6.162, 5.963, 5.767], [6.855, 2.518, 6.129], [9.676, 9.382, 6.673], [8.59, 4.231, 7.546], [10.389, 1.69, 6.093], [5.752, 7.914, 9.351], [3.717, 4.89, 7.598], [0.492, 8.458, 6.428], [5.833, 8.611, 13.634], [9.328, 5.49, 9.781], [5.543, 2.406, 9.527], [7.864, 7.57, 11.41], [3.258, 9.63, 24.545], [5.02, 6.851, 20.277], [1.605, 0.672, 15.301], [8.649, 4.503, 14.419], [1.509, 3.229, 24.115], [1.51, 8.478, 24.112], [-0.13, 4.89, 19.302], [6.761, 7.189, 24.481], [3.406, 7.446, 16.511], [3.258, 5.814, 23.014], [5.01, 8.477, 24.113], [-0.178, 3.134, 20.237], [0.41, 2.14, 13.014], [6.555, 3.204, 17.191], [6.82, 0.74, 20.901], [-0.237, 0.564, 23.014], [8.463, 8.684, 18.65], [1.275, 8.664, 18.535], [-0.243, 4.38, 24.538], [5.008, 9.944, 22.725], [1.59, 1.769, 20.41], [4.709, 3.101, 20.503], [5.06, 10.074, 20.188], [10.116, 9.87, 19.073], [6.831, 4.882, 18.472], [4.977, 1.671, 19.22], [-0.24, 7.19, 24.481], [3.261, 1.94, 24.487], [1.51, 4.693, 22.723], [6.679, 1.419, 18.088], [1.544, 7.436, 17.012], [8.512, 9.948, 22.721], [1.512, 1.967, 22.533], [8.513, 7.219, 22.527], [8.509, 3.227, 24.108], [-0.24, 9.631, 24.539], [8.562, 1.99, 20.491], [6.757, 4.378, 24.534], [5.006, 1.965, 22.527], [6.761, 1.938, 24.478], [8.21, 7.52, 20.349], [1.618, 7.392, 20.349], [5.009, 7.216, 22.529], [1.031, 0.995, 18.685], [5.008, 3.228, 24.108], [8.509, 4.696, 22.72], [8.515, 1.968, 22.525], [-0.241, 5.813, 23.013], [1.512, 7.215, 22.53], [6.76, 0.562, 23.012], [10.212, 0.618, 20.874], [3.26, 4.381, 24.54], [8.517, 8.577, 15.475], [6.758, 5.813, 23.013], [3.26, 0.563, 23.018], [2.809, 3.296, 20.278], [6.131, 6.868, 18.441], [2.579, 2.592, 16.848], [3.167, 6.133, 20.924], [3.245, 0.615, 20.915], [1.512, 9.942, 22.721], [8.511, 8.48, 24.109], [7.208, 3.24, 19.747], [3.259, 7.188, 24.485], [-0.24, 1.939, 24.484], [5.007, 4.695, 22.718], [3.73, 8.472, 20.037], [6.76, 9.629, 24.538], [10.069, 10.232, 16.978], [6.824, 6.0, 20.942], [0.417, 3.728, 15.413], [0.081, 5.947, 20.926], [1.374, 6.103, 18.644], [4.211, 6.254, 15.187], [8.601, 1.043, 18.713], [6.836, 8.519, 17.143], [5.3, 5.624, 13.884], [6.178, 2.245, 14.452], [6.396, 8.511, 20.597], [2.634, 5.672, 14.593], [4.546, 0.608, 15.684], [5.813, 9.985, 18.36], [3.181, 2.737, 14.058], [6.999, 0.419, 16.322], [8.632, 5.816, 19.137], [3.057, 1.656, 15.443], [1.384, 3.969, 13.438], [10.191, 8.415, 20.524], [0.865, 8.538, 15.418], [-0.06, 6.324, 16.215], [9.504, 4.834, 15.96], [7.797, 5.391, 16.626], [9.681, 3.784, 17.564], [6.521, 4.192, 15.06], [0.269, 1.882, 16.84], [5.04, 4.772, 19.502], [5.56, 7.876, 15.084], [9.924, 9.599, 15.256]]}, "notes_on_the_results": {"known_limit": "Where our DFT code holds a lanthanide's 4f shell in the core, it uses pslibrary's PAW files with an added f projector. That projector was set by agreement with VASP, so a repeat in VASP isn't wholly independent. "}, "run_times": ["melt and quench of 2 cells with the learned potential PET-MAD, 64 runs (170 atoms): 2,266 to 6,085 s each on 4 vCPUs (AMD EPYC, Intel Xeon).", "r²SCAN relaxation in our DFT code, 127 runs (170 atoms): 151 to 2,371 s each on 16 vCPUs (AMD EPYC, Intel Xeon).", "HSE06 single point in our DFT code, 4 runs (170 atoms): 523 to 592 s each on 16 vCPUs (AMD EPYC)."]}